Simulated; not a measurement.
{"formula": "Cu1.917Ag1.083AsS4", "space_group": "Pmn2_1", "property": "random alloy", "of": {"alloy": "(Cu1-xAgx)3AsS4", "x": 0.361}, "method": {"name": "r²SCAN on a special quasirandom cell of 96 atoms, at 0 K and without the entropy of mixing; the gap is HSE06's without spin–orbit coupling, self-consistent on one k-point, plus what a dense mesh adds in the end members, and with degenerate band edges averaged", "program": "The DFT code, and icet 4.0 for the arrangement", "known_error": "In our tests on 80 compounds of Cu or Ag, HSE06 missed the measured gap by 0.35 eV on average, and was usually too narrow; in 15 alloys, mostly of tetrahedral semiconductors, its bowing was 0.2 eV off on average."}, "notes": ["A point with no name holds a band edge of an end member, and in the alloy may lie on a valley's slope.", "The distances are means over each shared site's 4 nearest atoms.", "Ag is spread evenly over 2 kinds of site, though real atoms may prefer one.", "Coordinates of k are in the reciprocal axes of the conventional cell."], "structure": {"cell": {"a": 7.562, "b": 6.581, "c": 6.303}, "sites": [[{"Cu": 0.639, "Ag": 0.361}, "2a", 0, 0.1551, 0], [{"Cu": 0.639, "Ag": 0.361}, "4b", 0.2464, 0.3246, 0.5116], ["As", "2a", 0, 0.827, 0.5015], ["S", "2a", 0, 0.142, 0.3755], ["S", "2a", 0, 0.8227, 0.8549], ["S", "4b", 0.2421, 0.6649, 0.3846]], "relaxed_in": "r²SCAN", "starting_structure": "one between the relaxed Cu3AsS4 and Ag3AsS4, both begun in the structure of Cu3AsS4, which is a measured one from the Crystallography Open Database"}, "values": {"band_gap_eV": 1.04, "band_gap_with_spin_orbit_eV": null, "gap_type": "direct", "valence_top_at": "Γ", "conduction_bottom_at": "Γ", "gaps_to_the_conduction_edge_at_other_points_eV": {"near k = (0, 0, 0.34)": 1.26, "zone-boundary point k = (0, 0, 0.5)": 1.33, "near k = (0, 0.5, 0.25)": 1.45}, "bowing_at_this_x_eV": 0.54, "end_members_gaps_in_this_structure_eV": {"Cu3AsS4": 0.94, "Ag3AsS4": 1.57}, "mixing_energy_meV_per_atom": 16.7, "interaction_parameter_eV_per_shared_site": 0.193, "formation_energy_eV_per_atom": -0.219, "density_g_per_cm3": 4.68, "volume_Å3_per_atom": 19.6, "volume_above_vegards_law_percent": -0.2, "mean_nearest_neighbour_distances_Å": {"Cu–S": 2.3, "Ag–S": 2.52}}, "ground_state": {"method": "r²SCAN", "program": "dft", "energy_above_hull_meV_per_atom": 37}, "notes_on_the_results": {"notes": ["The gap with spin–orbit coupling has no value, since an end member's gap in r²SCAN is too narrow for the coupling's change to be told. Taken as it stands, the coupling's change of −0.01 eV would give 1.03 eV.", "Among measured and predicted phases the hull is of Cu9As4S12 (R3), AgS2 (Pa-3), Ag7AsS6 (P2_13) and Ag3AsS4 (Pmn2_1), and lies 20 meV per atom below the end members in this structure, from which the mixing energy is taken.", "The structure is the supercell's average, in Cu3AsS4's symmetry, and the atoms lie up to 0.32 Å from its sites. A learned potential took the relaxation's first steps, and DFT finished it.", "The formation energy is relative to fcc Cu, fcc Ag, black As (not its usual form) and orthorhombic S₈."]}, "run_times": {"this_property": ["The learned potential PET-MAD, first guess at the structure, which DFT may not use, 2 runs (16 atoms): 10 to 11 s each on 4 vCPUs.", "r²SCAN single point, 5 runs (16 atoms): from 17 s (48 k-points, light settings) to 48 s (192 k-points) on 4 vCPUs (AMD EPYC), summing to 2.6 min.", "r²SCAN relaxation (16 atoms, 72 k-points, 5 steps): 14 s on 16 vCPUs (AMD EPYC).", "r²SCAN single point with band energies (16 atoms, 96 k-points, bands at 95 k-points): 19 s on 16 vCPUs (AMD EPYC).", "r²SCAN single point with band energies (16 atoms, 96 k-points, bands at 4 k-points): 24 s on 4 vCPUs (AMD EPYC).", "r²SCAN single point, 7 runs (16 atoms): from 34 s (48 k-points) to 57 s (128 k-points) on 4 vCPUs (Intel Xeon), summing to 5.4 min.", "r²SCAN relaxation, 3 runs: from 8 s (16 atoms, 48 k-points, 7 steps) to 3.2 min (96 atoms, 2×2×2 k-mesh, 5 steps) on 16 vCPUs, summing to 3.9 min.", "r²SCAN single point with band energies, 2 runs: 39 s (16 atoms, 72 k-points, bands at 93 k-points) and 48 s (96 atoms, 1 k-point, bands at 5 k-points) on 16 vCPUs (Intel Xeon).", "r²SCAN single point with band energies, 3 runs (16 atoms): from 13 s (6 k-points, bands at 5 k-points) to 25 s (72 k-points, bands at 4 k-points) on 4 vCPUs (Intel Xeon), summing to 57 s.", "The learned potential PET-MAD, relaxations of the shaken end members, with the choice of their supercell (96 atoms): 63 s on 4 vCPUs (Intel Xeon).", "HSE06 single point with band energies, 4 runs (16 atoms, bands at 5 k-points): from 47 s (54 k-points) to 60 s (6 k-points) on 16 vCPUs (Intel Xeon), summing to 3.5 min.", "icet and the learned potential PET-MAD, search for a special quasirandom structure, and its relaxation to start DFT from (96 atoms): 2.2 min on 4 vCPUs (Intel Xeon).", "r²SCAN+SOC single point with band energies (16 atoms, 6 k-points, bands at 5 k-points): 43 s on 4 vCPUs (Intel Xeon).", "r²SCAN+SOC single point with band energies (16 atoms, 6 k-points, bands at 5 k-points): 19 s on 16 vCPUs (Intel Xeon).", "HSE06 single point with unfolded bands (96 atoms, 1 k-point, bands at 5 k-points): 56 min on 32 vCPUs (Intel Xeon).", "Together these used 34 vCPU-hours.", "Its runs, timed or not, include those on its pure end members."]}}